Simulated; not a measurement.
{"formula": "LaCoGe3", "space_group": "I4mm", "property": "relaxed structure and ground state", "method": {"name": "r²SCAN", "program": "VASP 6.6.1", "in_general": "The crystal is relaxed with density functional theory in VASP, a plane-wave PAW code, using r²SCAN, a meta-GGA functional, with spin. DFT starts from a learned potential's guess (PET-MAD or PET-OMat) where that lies near the starting structure, and from the starting structure too where the guess goes far. A few collinear magnetic orders are tried wherever a moment survives, and the relaxation keeps the starting symmetry unless such an order lowers it. All this is at 0 K, for perfectly ordered crystals, without zero-point energy, spin–orbit coupling, a Hubbard U or long-range dispersion forces. VASP gives the energies, forces and stresses, and our own optimiser moves the atoms and the cell, with the stress corrected for the finite cutoff.", "caveats": ["r²SCAN puts the magnetic metals Cr, Fe and Co too low in energy beside many of their compounds, so one that has been made can seem unstable, most of all where that element is among its competing phases. In our tests, the formation energies of CoSb, Co₂P, Zr₂Co, HfCo₂, FeGe, FeSi and Cr₃Si lay about 0.1 to 0.2 eV per atom above measured ones, but those of Pt's alloys with Cr or Fe (CrPt₃, FePt, FePt₃ and Fe₃Pt) lay about as far below."]}, "notes": ["r²SCAN puts the magnetic metals Cr, Fe and Co too low in energy beside many of their compounds, so one that has been made can seem unstable, most of all where that element is among its competing phases. In our tests, the formation energies of CoSb, Co₂P, Zr₂Co, HfCo₂, FeGe, FeSi and Cr₃Si lay about 0.1 to 0.2 eV per atom above measured ones, but those of Pt's alloys with Cr or Fe (CrPt₃, FePt, FePt₃ and Fe₃Pt) lay about as far below."], "values": {"volume_Å3_per_atom": 18.57, "density_g_per_cm3": 7.43, "formation_energy_eV_per_atom": -0.572, "cohesive_energy_eV_per_atom": 4.62, "band_gap_eV": 0.0, "magnetic_order": "none"}, "structure": {"cell": {"a": 4.342, "c": 9.85}, "sites": [["La", "2a", 0, 0, 0], ["Co", "2a", 0, 0, 0.3337], ["Ge", "2a", 0, 0, 0.5667], ["Ge", "4b", 0, 0.5, 0.2414]], "relaxed_in": "r²SCAN", "starting_structure": "a measured one from the Crystallography Open Database", "before_relaxation": {"space_group": "I4mm", "cell": {"a": 4.35, "c": 9.868}, "sites": [["La", "2a", 0, 0, 0], ["Co", "2a", 0, 0, 0.3361], ["Ge", "2a", 0, 0, 0.5659], ["Ge", "4b", 0, 0.5, 0.2353]]}}, "measured": ["Measured at an unlisted temperature: a = 4.350 Å and c = 9.868 Å (Pecharsky et al., Physical Review B 47, 11839, 1993; COD 1527923). The relaxed volume is 0.6% smaller. In the measured cell, the relaxed fractional coordinates put every atom within 0.05 Å of its measured place."], "notes_on_the_results": {"notes": ["Relaxed LaCoGe₃: space group I4mm, 5 atoms in the primitive cell, 18.57 Å³ per atom, 7.43 g/cm³", "Neighbours: La has 12 Ge (4 at 3.14, 4 at 3.22 and 4 at 3.35 Å) and 5 Co (1 at 3.29 and 4 at 3.48 Å). Co has 5 Ge (1 at 2.29 and 4 at 2.35 Å) and 5 La (1 at 3.29 and 4 at 3.48 Å). Ge1 has 1 Co at 2.29 Å, 4 Ge at 2.77 Å and 4 La at 3.14 Å. Ge2 has 2 Co at 2.35 Å (135° apart), 6 Ge (2 at 2.77 and 4 at 3.07 Å) and 4 La (2 at 3.22 and 2 at 3.35 Å).", "Formation energy: −0.572 eV per atom, from double hcp La (space group P6_3/mmc), ferromagnetic fcc Co (space group Fm-3m, lower in r²SCAN than its usual form) and Ge (space group Fd-3m).", "Magnetism: no moments. No lower state came from starting with parallel or opposed spins.", "Band gap (r²SCAN): none, so it is a metal. The density of states at the Fermi level, averaged over about 0.1 eV, is 0.36 per eV per atom."]}, "run_times": {"this_calculation": ["VASP, r²SCAN single point, 8 runs: from 81 s (5 atoms, 256 k-points, light settings) to 26 min (10 atoms, 128 k-points, spin-polarised, light settings) on 4 vCPUs, summing to 59 min.", "VASP, r²SCAN single point (10 atoms, 128 k-points, spin-polarised, light settings): 8.6 min on 16 vCPUs (Intel Xeon).", "The learned potential PET-OMat, finite-difference Hessian to precondition DFT's relaxation (5 atoms): 10 s on 4 vCPUs (AMD EPYC).", "VASP, r²SCAN relaxation (5 atoms, 200 k-points, 2 steps): 6.1 min on 4 vCPUs (AMD EPYC).", "VASP, r²SCAN single point with band energies (5 atoms, 512 k-points, bands at 114 k-points): 2.7 min on 16 vCPUs (AMD EPYC).", "Together these used 7.4 vCPU-hours."]}}